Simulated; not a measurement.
{"formula": "LaMgB5O10", "space_group": "P2_1/c", "property": "large polarons", "method": {"name": "r²SCAN, by Fröhlich's model and Feynman's solution of it, from the band masses, the Born charges and the vibrations at Γ", "program": "dft", "known_error": "In our tests on six simple semiconductors and halides, the electrons' coupling lay within 20% of the value that follows from measurements in five (listed by Devreese, arXiv:cond-mat/0004497) and was half of it in CuCl (whose measured phonon we took from memory), and holes, edges of d or f bands and compounds of Pb, Bi or Po weren't tested."}, "notes": ["Masses are in electron masses, at the polar phonons' energy from each band edge, and α is the Fröhlich coupling. The model leaves out short-range forces, which can trap a carrier whatever its α.", "Here k is in the reciprocal vectors of the cell that is given.", "The remaining notes are on the crystal's structure and ground state.", "The gap in r²SCAN is typically 20 to 30% too narrow, by our tests."], "caution": "Some of these results are doubtful; see the notes after them.", "values": {"electron_frohlich_coupling": null, "electron_polaron_binding_meV": null, "electron_polaron_mass_m_e": null, "hole_frohlich_coupling": null, "hole_polaron_binding_meV": null, "hole_polaron_mass_m_e": null, "mean_longitudinal_polar_phonon_meV": 75}, "structure": {"cell": {"a": 8.815, "b": 7.611, "c": 12.689, "beta": 131.69}, "sites": [["La", "4e", 0.0514, 0.1887, 0.2348], ["Mg", "4e", 0.4889, 0.5872, 0.8793], ["B", "4e", 0.0984, 0.6707, 0.6116], ["B", "4e", 0.1594, 0.5934, 0.0103], ["B", "4e", 0.2683, 0.0335, 0.0517], ["B", "4e", 0.3582, 0.585, 0.2702], ["B", "4e", 0.4881, 0.1851, 0.9159], ["O", "4e", 0.0318, 0.7201, 0.9927], ["O", "4e", 0.0811, 0.1043, 0.9137], ["O", "4e", 0.1238, 0.5346, 0.8954], ["O", "4e", 0.2187, 0.7237, 0.243], ["O", "4e", 0.233, 0.5226, 0.6454], ["O", "4e", 0.318, 0.627, 0.5101], ["O", "4e", 0.3247, 0.5373, 0.1424], ["O", "4e", 0.327, 0.0771, 0.8166], ["O", "4e", 0.4367, 0.1559, 0.1237], ["O", "4e", 0.4392, 0.1524, 0.4314]], "relaxed_in": "r²SCAN", "starting_structure": "a measured one from the Crystallography Open Database"}, "ground_state": {"method": "r²SCAN", "program": "dft", "energy_above_hull_meV_per_atom": 0, "magnetic_order": "none"}, "notes_on_the_results": {"notes": ["ε∞ is 3.08 and ε₀ is 8.87, and 1/ε∞ − 1/ε₀, as a mean over directions, is 0.212. The longitudinal polar modes that screen most lie between 27 and 179 meV. One mean stands for them only roughly.", "Electrons, at the zone-boundary point k = (0.5, 0, 0): their bands are flat in some direction, so they have no mass, and the model doesn't apply.", "Holes, at the zone-boundary point k = (0.5, 0.5, 0): the conductivity mass is 8.1, and α uses ⟨√m⟩² = 9.7, over 2 bands. Summed over the polar modes, α is 9.53, and with a mean phonon of 75 meV the length √(ħ/2mω) is 2.3 Å. The polaron is bound by 937 meV, and its mass is 1000. The bands' mixing, which is left out, would make the polaron heavier. By direction and band, the masses run from about 4.1 to 19 or more, so one mass stands for them only roughly. The polaron's binding and mass are unsure, since so strongly coupled a carrier may well trap itself and hop, which a large polaron's model doesn't describe. None of these numbers for the holes counts as a value, since in r²SCAN another valley at a point near k = (0.33, 0, 0.09), or a flat stretch of the band, lies within 0.05 eV of their edge, and the model leaves that out."]}, "run_times": {"this_property": ["r²SCAN DFPT Γ-point phonons, permittivity and Born charges with their ground state (68 atoms, 3×3×3 k-mesh, further k-points of its own for the field's response): 5.1 min on 16 vCPUs (AMD EPYC).", "r²SCAN single point with band energies, 5 runs (68 atoms, 3×3×3 k-mesh): from 9 s (bands at 1 k-point) to 72 s (bands at 105 k-points) on 16 vCPUs, summing to 2.6 min.", "Together these used 2.1 vCPU-hours."]}}